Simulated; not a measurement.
{"formula": "HfPd5Al", "space_group": "P4/mmm", "property": "plasma frequency and Fermi velocity", "method": {"name": "r²SCAN", "program": "The DFT code and BoltzTraP2 26.3.1", "known_error": "In our tests on 28 metals, its plasma frequencies missed the measured ones by 13% in the median and were mostly too high, most of all in the magnets Fe and FeSn, at 1.7 and 2.6 times the measured."}, "notes": ["BoltzTraP2 interpolated the bands from 180 irreducible k-points. The sums over the Fermi surface are at 300 K, without spin–orbit coupling. The plasma frequency is Drude's, unscreened. All electrons are taken to have one mean free path λ, which isn't calculated. Correlations that make electrons heavier are left out."], "structure": {"cell": {"a": 4.013, "c": 6.911}, "sites": [["Hf", "1a", 0, 0, 0], ["Pd", "1c", 0.5, 0.5, 0], ["Pd", "4i", 0, 0.5, 0.2839], ["Al", "1d", 0.5, 0.5, 0.5]], "relaxed_in": "r²SCAN", "starting_structure": "a calculated one from the Alexandria database"}, "values": {"plasma_frequency_eV": 4.19, "rms_fermi_velocity_1e5_m_per_s": 7.8, "resistivity_times_mean_free_path_1e-16_ohm_m2": 22.6, "lowest_plasma_frequency_eV": 3.66, "highest_plasma_frequency_eV": 4.43, "resistivity_times_mean_free_path_along_best_axis_1e-16_ohm_m2": 20.4, "resistivity_times_mean_free_path_along_worst_axis_1e-16_ohm_m2": 28.7}, "ground_state": {"method": "r²SCAN", "program": "dft", "energy_above_hull_meV_per_atom": 43, "magnetic_order": "none"}, "notes_on_the_results": {"notes": ["The plasma frequency is 4.43 eV in the ab plane and 3.66 along c, with a root mean square of 4.19. On their own k-mesh, these sums have 0.18 states per eV and atom at the Fermi level.", "The resistivity times λ is 20.4 × 10⁻¹⁶ Ω m² in the ab plane and 28.7 along c, with a harmonic mean of 22.6."]}, "run_times": {"this_property": ["r²SCAN single point with band energies, 2 runs (7 atoms, 384 k-points): 14 s (bands at 75 k-points) and 17 s (bands at 180 k-points) on 4 vCPUs (AMD EPYC).", "r²SCAN single point with band energies (7 atoms, 384 k-points, bands at 320 k-points): 14 s on 16 vCPUs (AMD EPYC).", "BoltzTraP2, band interpolation and Boltzmann transport, 2 runs (7 atoms, 4 bands): 8 s (75 irreducible k-points) and 8 s (180 irreducible k-points) on 4 vCPUs (AMD EPYC).", "Together these used 6.9 vCPU-minutes."]}}